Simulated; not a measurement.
{"subject": "A step of wet etching: the Si–Ge bond of SiH₂(GeH₃)–GeH₃, attacked in water by water, with no further water molecules", "context": "The cluster is a free molecule that stands for one site of SiGe, with no lattice to hold it. The etchant is met in rinses and every aqueous bath. Clusters and etchants are crossed systematically, so this needn't be a workable etch, and one step's rate isn't a film's etch rate.", "cluster_smiles": "[GeH3][SiH2:1][GeH3:2]", "etchant_smiles": "[OH2:3]", "numbered_atoms": "1 is the centre, 2 leaves it, and 3 or an atom like it attacks. Protons on N, O, S and halogens are free to move, so the names are of the starting forms.", "total_charge": 0, "method": {"search": "A learned potential (OrbMol-v2), with a correction for the solvent that we fitted to DFT, searched at random for the complexes, intermediates and saddles, with protons passing directly or by way of the other molecules. It kept only paths on which the named etchant breaks the named bond, though a water may bind the centre too, and which leave the cluster's other bonds whole. So an attack by another of the molecules, on another bond or on a capping group may be faster. Most of that search ran on a quicker network that we taught to copy the potential, which then refined the lowest. All structures are closed shells, so no path by way of radicals, or of the solid's own electrons and holes, was searched.", "structures_and_vibrations": "B3LYP-D4 in PySCF, in a C-PCM continuum of water with SMD's radii (but at least 2 Å for metals), then converged the lowest candidates, followed each saddle downhill to both its ends by relaxations in short steps, and gave the vibrations, by differences of its forces. Its basis is def2-SVP on H to F, and def2-TZVP on heavier atoms without the main groups' f functions, with diffuse functions on N, chalcogens and halogens. Every structure, vibration and energy here is from DFT or beyond. ", "energies": "Final energies are single points by PySCF, in the def2-TZVPD basis with density fitting, in SMD's continuum of water at 25 °C, with SMD18's radii for Br and I and at least 2 Å for each metal. Elements past Kr have def2's scalar-relativistic core potentials, and there is no other relativity, no spin–orbit coupling and no counterpoise correction. The second continuum is C-PCM, with 1.2 times the van der Waals radii (1.32 Å for H, and at least 2.4 Å for metals) and no surface tensions. The values in a vacuum are on the same structures. There most ions with two or more negative charges don't bind their last electrons, which only the basis holds in. CCSD(T) is a composite estimate of its basis limit in a vacuum, with ωB97M-V's solvation energy added: Hartree–Fock in quadruple zeta, MP2's correlation extrapolated from triple and quadruple zeta (both by PySCF), and Psi4's DLPNO-CCSD(T) less its local MP2 in triple zeta, with its normal cut-offs, but for a tight one on pairs and looser ones on triples. The bases are jun-cc-pV(n+d)Z for H, B to F and Al to Cl, cc-pwCVnZ for the d block, and aug-cc-pwCVnZ less its highest diffuse shell for the heavier p block, with core potentials from Cu on. The d block's outer cores and the heavier p block's d shells are correlated, and other cores are frozen. On 14 small reactions of ours, the local approximation was 0.014 eV (0.6% of their mean size) from canonical CCSD(T) on average, and at most 0.04 eV (3%), and bound every complex a little too weakly.", "charges_and_bond_orders": "Charges, Wiberg's bond orders (both in intrinsic atomic orbitals) and frontier levels are ωB97M-V's in SMD. Atoms are numbered by their lines in that point's own structure, and angles are in degrees.", "free_energies": "A free energy adds to each method's energy the zero-point and thermal terms of a rigid rotor and harmonic oscillator, with Grimme's free-rotor entropy for soft modes, at 1 mol/L. Each state is the lowest arrangement that was found for it, with no symmetry number or entropy of conformers, so values are for one bond. Changes of conformer and of hydrogen bonds, the moves of protons away from an intermediate's centre or within the reactants' and products' complexes, and a metal's uptake of water are all taken to be fast.", "barriers_and_rates": "The barrier is the largest rise in free energy along the path, from the separate reactants, their complex, or any intermediate that is reached before that rise's top. B3LYP-D4, with estimated thermal terms, judges which minima off the path are so reached. But where such a minimum seemed deep enough to raise the barrier, and its way in lay within about 30 kJ/mol of that top, ωB97M-V at 25 °C settles it for all methods. Every method's barrier is along the path that is lowest by ωB97M-V, which needn't be its own lowest. Rates are Eyring's, with no tunnelling or recrossing. The continuum is that of pure water at 25 °C at every temperature, which is a rough stand-in for a hot or concentrated bath, and its own entropy is counted in the energy. Bringing molecules together costs a gas's entropy here, so a barrier from the separate reactants probably grows too fast with temperature, by roughly 15 kJ/mol in 100 K, and these rates give no reliable activation energy."}, "known_errors": "These calculations missed their check against measurements, in every method. On 31 measured rates of molecules in water, ωB97M-V's barriers are 13 kJ/mol (17%) off on average, which is over a hundredfold in rate. It orders 49 of 53 clearly different pairs of molecules' rates rightly, but its differences are about as far off as the measured ones are large. Against 19 etch rates of Si, Ge and their compounds, each taken as one site's barrier, it's 27 kJ/mol (30%) off, and orders only 16 of 21 clear pairs rightly, so it doesn't predict selectivities. Its 22 activation energies are 30 kJ/mol (51%) too low on average. No molecule tested an oxidation, fluoride's attack on Si, or any bond of Si or Ge but Si–O, and nothing tested HfO₂, ZrO₂, a low-k film or any III–V compound but AlN. For bonds of Ge, ωB97M-V rightly makes SiGe slower than Si in TMAH, but with a barrier 40 kJ/mol (46%) too high. That of Ge in H₂O₂ is 57 (83%) too high, which wrongly makes it slower than Si there, though it really etches far faster. In our own tests, three new searches in place of the one, with an earlier and less thorough way of following them up, moved 102 barriers by 4 kJ/mol (6%) on average, 13 of them by over 10, and by at most 26. Converging and vibrating the structures again in a triple-zeta basis on every atom moved 21 smaller cases' barriers by 1.2 kJ/mol (1.4%) on average, and by at most 4. The forces leave out the grid's response. Adding it, on a finer grid, moved 34 structures' free energies by 0.3 kJ/mol on average (0.4% of a typical barrier), and by at most 3.", "separate_reactants": {"about": "The zero of every level is the cluster alone at 1 mol/L, and the etchant together with its waters at 55.3 mol/L, each in the continuum.", "cluster": {"centre": "Si2", "centre's_charge": 0.28, "centre's_neighbours": [{"atoms": "Si2–Ge3", "group": "GeH₃, which leaves", "length_ang": 2.39, "bond_order": 1.0, "charge": 0.23}, {"atoms": "Si2–Ge1", "group": "GeH₃", "length_ang": 2.391, "bond_order": 1.0, "charge": 0.23, "angle_from_the_leaving_atom": 111}, {"atoms": "Si2–H7", "group": "H", "length_ang": 1.488, "bond_order": 0.96, "charge": -0.12, "angle_from_the_leaving_atom": 110}, {"atoms": "Si2–H8", "group": "H", "length_ang": 1.488, "bond_order": 0.96, "charge": -0.12, "angle_from_the_leaving_atom": 109}], "highest_filled_eV": -9.557, "lowest_empty_eV": 1.316}, "etchant_with_its_waters": {"molecules": "H₂O", "highest_filled_eV": -11.678}}, "mechanism": "direct: no adduct of the new group was found to lie on the path", "lowest_path_found": [{"point": "the reactants' complex", "molecules": "Ge₂SiH₈ + H₂O", "free_energy_at_25_C_kJ_per_mol": {"ωB97M-V": 11.5, "PBE0-D3(BJ)": 9.7, "r²SCAN-D4": 11.5, "LC-ωPBE-D3(BJ)": 11.5, "CCSD(T)": 12.0, "ωB97M-V in C-PCM": 19.2}, "energy_without_thermal_terms_by_ωB97M-V_kJ_per_mol": -10.4, "centre": "Si2", "centre's_charge": 0.28, "centre's_neighbours": [{"atoms": "Si2–Ge3", "group": "GeH₃, which leaves", "length_ang": 2.39, "bond_order": 1.0, "charge": 0.23}, {"atoms": "Si2–Ge1", "group": "GeH₃", "length_ang": 2.39, "bond_order": 1.0, "charge": 0.23, "angle_from_the_leaving_atom": 111}, {"atoms": "Si2–H8", "group": "H", "length_ang": 1.489, "bond_order": 0.96, "charge": -0.12, "angle_from_the_leaving_atom": 109}, {"atoms": "Si2–H9", "group": "H", "length_ang": 1.488, "bond_order": 0.96, "charge": -0.12, "angle_from_the_leaving_atom": 110}]}, {"point": "saddle 1", "what": "Between the two ends of its descents, Si2–O4 forms, Si2–Ge3 breaks and H13 moves from O4 to Ge3.", "unstable_mode_per_cm": "198i", "that_mode_mostly_changes": ["Ge3–H13", "Si2–Ge3"], "free_energy_at_25_C_kJ_per_mol": {"ωB97M-V": 161.1, "PBE0-D3(BJ)": 163.7, "r²SCAN-D4": 160.3, "LC-ωPBE-D3(BJ)": 180.4, "CCSD(T)": 171.9, "ωB97M-V in C-PCM": 163.3}, "energy_without_thermal_terms_by_ωB97M-V_kJ_per_mol": 132.9, "centre": "Si2", "centre's_charge": 0.72, "centre's_neighbours": [{"atoms": "Si2–Ge3", "group": "GeH₃, which leaves", "length_ang": 3.074, "bond_order": 0.31, "charge": -0.27}, {"atoms": "Si2–Ge1", "group": "GeH₃", "length_ang": 2.382, "bond_order": 0.98, "charge": 0.23, "angle_from_the_leaving_atom": 82}, {"atoms": "Si2–O4", "group": "OH₂", "length_ang": 1.82, "bond_order": 0.49, "charge": -0.66, "hydrogen_bonds_accepted": 0, "angle_from_the_leaving_atom": 75}, {"atoms": "Si2–H8", "group": "H", "length_ang": 1.475, "bond_order": 0.94, "charge": -0.12, "angle_from_the_leaving_atom": 79}, {"atoms": "Si2–H9", "group": "H", "length_ang": 1.495, "bond_order": 0.87, "charge": -0.17, "angle_from_the_leaving_atom": 165}], "other_changing_bonds": [{"atoms": "Ge3–H13", "length_ang": 2.466, "bond_order": 0.07}]}, {"point": "the products' complex", "molecules": "GeSiH₆O + GeH₄", "free_energy_at_25_C_kJ_per_mol": {"ωB97M-V": -36.0, "PBE0-D3(BJ)": -20.8, "r²SCAN-D4": -30.2, "LC-ωPBE-D3(BJ)": -28.7, "CCSD(T)": -30.0, "ωB97M-V in C-PCM": -33.9}, "energy_without_thermal_terms_by_ωB97M-V_kJ_per_mol": -55.3, "centre": "Si2", "centre's_charge": 0.9, "centre's_neighbours": [{"atoms": "Si2–Ge3", "group": "GeH₄, which leaves", "length_ang": 4.352, "bond_order": 0, "charge": 0.39}, {"atoms": "Si2–Ge1", "group": "GeH₃", "length_ang": 2.392, "bond_order": 0.96, "charge": 0.18}, {"atoms": "Si2–O4", "group": "OH", "length_ang": 1.668, "bond_order": 0.75, "charge": -0.91, "hydrogen_bonds_accepted": 0}, {"atoms": "Si2–H8", "group": "H", "length_ang": 1.488, "bond_order": 0.9, "charge": -0.18}, {"atoms": "Si2–H9", "group": "H", "length_ang": 1.483, "bond_order": 0.93, "charge": -0.15}]}], "barrier": {"at_25_C_kJ_per_mol": {"ωB97M-V": 161.1, "PBE0-D3(BJ)": 163.7, "r²SCAN-D4": 160.3, "LC-ωPBE-D3(BJ)": 180.4, "CCSD(T)": 171.9, "ωB97M-V in C-PCM": 163.3}, "range_over_the_methods_kJ_per_mol": 20.1, "that_range_as_percent_of_ωB97M-V's_barrier": 12, "by_ωB97M-V_it_runs": "from the separate reactants to saddle 1", "its_parts_by_ωB97M-V_kJ_per_mol": {"energy_in_a_vacuum": 168.4, "the_continuum": -35.5, "zero_point_energy": 4.3, "thermal_enthalpy": -2.3, "minus_T_times_entropy": 26.2}, "the_same_rise_by_the_structures'_B3LYP-D4_kJ_per_mol": 173.5}, "rates": [{"celsius": 25, "barrier_by_ωB97M-V_kJ_per_mol": 161.1, "log10_of_the_rate_per_second_in_pure_water": {"ωB97M-V": -15.4, "PBE0-D3(BJ)": -15.9, "r²SCAN-D4": -15.3, "LC-ωPBE-D3(BJ)": -18.8, "CCSD(T)": -17.3, "ωB97M-V in C-PCM": -15.8}}, {"celsius": 80, "barrier_by_ωB97M-V_kJ_per_mol": 165.9, "log10_of_the_rate_per_second_in_pure_water": {"ωB97M-V": -11.7, "PBE0-D3(BJ)": -12.1, "r²SCAN-D4": -11.5, "LC-ωPBE-D3(BJ)": -14.5, "CCSD(T)": -13.3, "ωB97M-V in C-PCM": -12.0}}, {"celsius": 160, "barrier_by_ωB97M-V_kJ_per_mol": 172.8, "log10_of_the_rate_per_second_in_pure_water": {"ωB97M-V": -7.9, "PBE0-D3(BJ)": -8.2, "r²SCAN-D4": -7.8, "LC-ωPBE-D3(BJ)": -10.2, "CCSD(T)": -9.2, "ωB97M-V in C-PCM": -8.1}}], "net_reaction": {"about": "That bond's reaction with the neutral reagent, between separate molecules in the continuum with no explicit water, each at 1 mol/L but for water, which is pure. Against eight measured equilibria, ωB97M-V's net reactions are 28 kJ/mol (109%) too favourable for the four in which HF replaces a borate's OH, and 6 (47%) off on average for the rest.", "smiles": "O + [GeH3][SiH2][GeH3] >> O[SiH2][GeH3] + [GeH4]", "free_energy_at_25_C_kJ_per_mol": {"ωB97M-V": -59.7, "PBE0-D3(BJ)": -43.1, "r²SCAN-D4": -55.2, "LC-ωPBE-D3(BJ)": -50.8, "CCSD(T)": -54.7, "ωB97M-V in C-PCM": -63.8}, "energy_without_thermal_terms_by_ωB97M-V_kJ_per_mol": -42.2}, "other_saddles_or_held_points": {"about": "These are the structures' own B3LYP-D4 energies, with no thermal terms, above the reactants' complex. None is on the paths above.", "list": [{"between": ["the reactants' complex", "an intermediate with the bond broken and a new group on the centre"], "is_a_saddle": true, "energy_kJ_per_mol": 161.1, "changing_bonds_ang": ["Si–Ge 3.15"]}, {"between": ["the products' complex", "an intermediate with the bond broken and a new group on the centre"], "is_a_saddle": true, "energy_kJ_per_mol": 164.9, "changing_bonds_ang": ["Ge–H 2.24"]}]}, "starts_in_the_search": 13823, "series": ["Si–GeH₃, with H or GeH₃ on the centre, in which what changes is the number of GeH₃ groups on the centre", "Si(GeH₃)–GeH₃, with H or OH on the centre, in which what changes is the number of OH groups on the centre", "Si(GeH₃)–GeH₃, with H or F on the centre, in which what changes is the number of F groups on the centre", "MH₂ with two M′H₃ groups, one of which leaves, in which what changes is the elements M and M′", "SiH₂(GeH₃)–GeH₃ with each etchant"], "structures_ang": {"the separate cluster": ["Ge -1.961 -0.333 0.190", "Si 0.163 0.576 0.803", "Ge 1.845 -0.081 -0.761", "H -2.370 0.162 -1.212", "H -1.897 -1.874 0.157", "H -3.062 0.081 1.189", "H 0.534 0.108 2.167", "H 0.075 2.062 0.844", "H 1.973 -1.617 -0.805", "H 3.225 0.506 -0.394", "H 1.476 0.410 -2.177"], "the reactants' complex": ["Ge 0.496 -0.486 -1.903", "Si -0.021 1.536 -0.739", "Ge -0.092 1.185 1.624", "O -0.426 -2.779 1.256", "H 1.844 -1.059 -1.420", "H 0.584 -0.255 -3.427", "H -0.595 -1.549 -1.645", "H 1.011 2.562 -1.053", "H -1.335 2.057 -1.204", "H -0.360 2.502 2.382", "H -1.216 0.190 1.987", "H 1.244 0.600 2.124", "H -0.492 -2.557 0.313", "H -0.640 -1.947 1.706"], "saddle 1": ["Ge -1.084 -0.130 -1.712", "Si -0.181 1.316 -0.049", "Ge 0.225 -1.340 1.442", "O 1.605 1.228 0.289", "H -1.974 -1.210 -1.074", "H -1.911 0.672 -2.742", "H 0.089 -0.808 -2.446", "H -0.943 1.568 1.188", "H 0.003 2.654 -0.691", "H -1.260 -1.445 1.970", "H 0.978 -1.703 2.789", "H 0.325 -2.748 0.729", "H 1.849 0.317 0.608", "H 2.279 1.629 -0.301"], "the products' complex": ["Ge 0.138 -1.900 -0.823", "Si -0.182 -1.283 1.466", "Ge 0.361 2.429 -0.740", "O -1.453 -0.223 1.665", "H 1.267 -2.947 -0.938", "H -1.149 -2.518 -1.411", "H 0.523 -0.685 -1.690", "H 1.075 -0.704 2.013", "H -0.551 -2.465 2.281", "H 1.276 1.658 0.226", "H 0.374 3.926 -0.380", "H 0.853 2.238 -2.184", "H -1.076 1.887 -0.615", "H -1.456 0.587 1.129"]}, "run_times": ["search by a learned potential (OrbMol-v2) plus a model of solvation, 2 runs (11 to 14 atoms): 15 to 670 s each on 16 vCPUs (AMD EPYC, Intel Xeon).", "convergence of saddles, with the descents to their ends, by B3LYP-D4 in C-PCM water, in PySCF, 3 runs (14 atoms): 239 to 341 s each on 4 vCPUs (AMD EPYC, Intel Xeon).", "relaxation of the lowest candidates by B3LYP-D4 in C-PCM water, in PySCF, 6 runs (3 to 14 atoms): 17 to 188 s each on 4 vCPUs (AMD EPYC, Intel Xeon).", "vibrations by B3LYP-D4 in C-PCM water, in PySCF, 3 runs (14 atoms): 111 to 133 s each on 16 vCPUs (AMD EPYC).", "def2-TZVPD single points in PySCF, in four functionals in SMD water, and in ωB97M-V also in C-PCM and a vacuum, 9 runs (3 to 14 atoms): 18 to 188 s each on 4 vCPUs (AMD EPYC, Intel Xeon).", "vibrations by B3LYP-D4 in C-PCM water, in PySCF, 4 runs (3 to 11 atoms): 7 to 201 s each on 4 vCPUs (AMD EPYC).", "search by a learned potential (OrbMol-v2) plus a model of solvation, 3 runs (3 to 9 atoms): 10 to 30 s each on 4 vCPUs (AMD EPYC)."]}